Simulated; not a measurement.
{"formula": "Sr4TeS3", "space_group": "R-3m", "property": "relaxed structure and formation energy", "method": {"name": "r²SCAN+rVV10", "program": "dft", "known_error": "On compounds with a large volume per atom in our tests, it missed measured formation enthalpies by 0.06 eV per atom and volumes by 1.7% on average. Its competing phases and elements may have used any of our builds. Put on one zero, their energies agreed within 0.13 meV per atom in nine of ten, but about one magnetic run in fifty ended in another state."}, "notes": ["A learned potential took the relaxation's first steps, and DFT finished it. No distortion of lower symmetry was looked for, except any that an order of spins or orbitals brings, so the crystal may be unstable against one.", "The values with spin–orbit coupling rest on a further run, with no atom moved. All the others leave it out.", "The hull is built from a list of measured and predicted phases of these elements, in the same method. Most of those were relaxed by a learned potential and then loosely by DFT, which in a few left the potential's cell as it was.", "A label such as Sr1 counts that element's sites, in the structure's order.", "The formation energy is relative to fcc Sr (ferromagnetic in r²SCAN+rVV10, unlike the real metal; the moments lower that metal by about 8 meV per Sr atom), trigonal Te and orthorhombic S₈.", "Our list of phases has no other structure of this formula, so none was compared.", "The gap in r²SCAN+rVV10 is typically 20 to 30% too narrow, by our tests.", "With spin–orbit coupling a gap in r²SCAN+rVV10 is usually too narrow, so it needn't be nearer the real one than the gap without."], "structure": {"cell": {"a": 4.357, "c": 42.986}, "sites": [["Sr", "6c", 0, 0, 0.127], ["Sr", "6c", 0, 0, 0.3812], ["Te", "3a", 0, 0, 0], ["S", "3b", 0, 0, 0.5], ["S", "6c", 0, 0, 0.2459]], "relaxed_in": "r²SCAN+rVV10", "before_relaxation": {"source": "a calculated one from the Alexandria database", "space_group": "R-3m", "cell": {"a": 4.391, "c": 43.359}, "sites": [["Sr", "6c", 0, 0, 0.127], ["Sr", "6c", 0, 0, 0.3812], ["Te", "3a", 0, 0, 0], ["S", "3b", 0, 0, 0.5], ["S", "6c", 0, 0, 0.246]]}}, "values": {"formation_energy_eV_per_atom": -2.346, "energy_above_hull_meV_per_atom": 31, "cohesive_energy_eV_per_atom": 4.78, "band_gap_eV": 1.8, "gap_is_direct": false, "least_direct_gap_eV": 2.41, "density_g_per_cm3": 4.05, "volume_Å3_per_atom": 29.45, "magnetic_order": "none", "formation_energy_with_spin_orbit_eV_per_atom": -2.344, "band_gap_with_spin_orbit_eV": 1.56, "least_direct_gap_with_spin_orbit_eV": 2.35, "dimensions_of_bonding": 3, "is_polar": false, "nearest_neighbours_Å": {"Sr–S": 3.04, "Sr–Te": 3.25}, "neighbours": {"Sr1": "6 S at 3.04 Å [SrS₆ octahedron]", "Sr2": "3 S at 3.04 Å and 3 Te at 3.25 Å [SrS₃Te₃ octahedron, angles 84 to 92°]", "Te": "6 Sr at 3.25 Å", "S1": "6 Sr at 3.04 Å", "S2": "6 Sr at 3.04 Å"}, "lowest_mixture_of_other_formulas": [{"formula": "SrS", "space_group": "Fm-3m", "share_of_atoms": 0.75, "formation_energy_eV_per_atom": -2.489, "structure_is_from": "the Materials Project"}, {"formula": "SrTe", "space_group": "Fm-3m", "share_of_atoms": 0.25, "formation_energy_eV_per_atom": -2.04, "structure_is_from": "the Materials Project"}], "energy_above_that_mixture_meV_per_atom": 31}, "notes_on_the_results": {"notes": ["Through its 6 S, Sr1 shares edges with 12 Sr, and corners with 6 Sr (Sr–S–Sr 180°). Through its 3 Te and 3 S, Sr2 shares edges with 12 Sr, and corners with 6 Sr (Sr–S/Te–Sr 180°).", "The relaxed crystal is itself among the listed phases, one from Alexandria.", "No moments survive from a start with parallel spins.", "The band gap is indirect, from Γ to the zone-boundary point k = (0, 0.5, 1). The least direct gap lies at the zone-boundary point k = (0, 0.5, 1). Here k is in the reciprocal axes of the conventional cell."]}, "run_times": {"relaxation_and_ground_state": ["The learned potential PET-MAD, first guess at the structure, which DFT may not use (8 atoms): 11 s on 4 vCPUs (AMD EPYC).", "r²SCAN+rVV10 single point, 3 runs (8 atoms): from 6 s (25 k-points) to 10 s (196 k-points) on 4 vCPUs (AMD EPYC), summing to 26 s.", "r²SCAN+rVV10 relaxation (8 atoms, 49 k-points, 4 steps): 12 s on 4 vCPUs (AMD EPYC).", "r²SCAN+rVV10 single point with band energies, 2 runs (8 atoms, 49 k-points): 7 s (bands at 13 k-points) and 13 s (bands at 41 k-points) on 4 vCPUs (AMD EPYC).", "r²SCAN+rVV10+SOC single point with band energies (8 atoms, 25 k-points, bands at 8 k-points): 12 s on 4 vCPUs (AMD EPYC).", "r²SCAN+rVV10+SOC single point with band energies (8 atoms, 25 k-points, with a search for the band edges over many further k-points): 8 s on 16 vCPUs (AMD EPYC).", "Together these used 7.5 vCPU-minutes."]}}